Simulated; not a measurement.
{"material": "amorphous SiO₂/largely crystalline HfO₂ with an oxide layer of 75% Dy and 25% Sc", "family": "dipole layers between amorphous silica and largely crystalline hafnia", "design": {"dopant": "Sc", "codopant": "Dy", "share": 75}, "added_cations_1e14_per_cm2": {"Dy": 5.44, "Sc": 1.81}, "method": "Learned potentials made this structure. NEP89 quenched the two films, and PET-MAD relaxed them, and then, with every mass set to 25 u, melted the middle of the stack at 5000 K, held it at 3200 K for 4.5 ps, cooled it to 1400 K in 9 ps and then to 100 K, and relaxed it. r²SCAN in our DFT code at 500 eV (PAW, Γ point, dipole correction) then relaxed it for up to 12 steps, towards 0.12 eV/Å. Atoms tagged 0 stayed where the potentials put them, and those tagged 2 moved as one body. The undoped stacks' and crystalline oxides' values were calculated beforehand in our DFT code, with the same PAW files. A threshold shift is the vacuum step of a blank, which is the same stack with a layer of HfO₂, less this stack's. The learned potential is poor for open 4f shells, so it melted Y in place of Dy, and only the DFT relaxation tells the two apart. There Dy is trivalent, with its 4f electrons held in the core, so their levels are left out of the gap.", "check_against_measurements": "This method missed its check: for six elements, differences between mean shifts were 0.32 V off, where 0.25 was allowed and predicting no change gives 0.44. That supports a large change's direction, and not its size. The other quantities are unchecked. Measured with Dy alone, in other stacks: about −0.25 V from a 1 nm cap, of which an unknown share reached the interface (Van Elshocht et al., Journal of Vacuum Science and Technology B 27, 209, 2009). Measured with Sc alone, in other stacks: −0.05 V for a whole film of its oxide, with fixed charge taken out (Adachi et al., ECS Transactions 11(4), 157, 2007).", "limits": "There is no silicon channel, gate metal or fixed charge, and the layer was put at the interface by hand. The potentials have no explicit long-range electrostatics. PET-MAD's energies favour large dipoles more than r²SCAN's do, so it probably exaggerates differences between layers. The slab's free faces can set its gap. The melt's height is fixed by an assumed volume for each oxide, which the added thickness mostly repeats.", "note": "This is one small glass. Its step scatters from glass to glass by 0.6 to 1.2 V, depending on the layer, so only the mean of many is a prediction. A state's shares are as our DFT code divides it among the atoms, and another division would give other shares.", "caution": "Some of these results are doubtful; see the notes after them.", "zero_of_the_shifts": "The blank only adds HfO₂ to HfO₂, which should shift nothing, yet its vacuum step lies 0.26 ± 0.05 V from that of the stack with no layer, for an unknown cause. So the zero of these shifts is unsure by about that much, and those from the blank were mostly more negative than the measured ones.", "threshold_shift_of_all_cells_V": {"mean": -0.432, "standard_error": 0.078, "cells": 127, "mean_from_the_stack_with_no_layer": -0.169}, "r2SCAN": {"vacuum_step_hafnia_less_silica_eV": -1.278, "slab_gap_eV": 4.01, "highest_filled_state_shares": {"Si": 0.02, "O": 0.94, "Hf": 0.02, "Dy": 0.02, "Sc": 0.0}, "lowest_empty_state_shares": {"Si": 0.0, "O": 0.42, "Hf": 0.58, "Dy": 0.0, "Sc": 0.0}, "threshold_shift_V": 0.427, "largest_force_left_eV_per_angstrom": 0.104, "dopants": {"Dy": {"effective_coordination_number": 5.91, "oxygen_bond_angstrom": 2.288, "share_of_its_oxygens_on_Si": 0.5, "share_of_its_oxygens_on_Hf": 0.43}, "Sc": {"effective_coordination_number": 4.86, "oxygen_bond_angstrom": 2.059, "share_of_its_oxygens_on_Si": 0.4, "share_of_its_oxygens_on_Hf": 0.4}}, "Si_O_Si_bridges": 41, "oxygens_on_one_Si": 14, "O_O_bonds": 0}, "structure_from_the_learned_potentials": {"cell_angstrom": [10.5, 10.5, 29.0], "elements": "Si O Si O O O O O O Si O O O O Si Si O Si O Si O O O O Si O Si Si O O Si O O Si Si Si O O O Si O Si O O O Si Si Si Si O O O O O O O O O O O Si Si O O Si O O Si O O O O O O O Hf Hf O O Hf O O O Hf O O Hf O Hf O O Hf O Hf O O Hf Hf O O Hf O O Hf O O O O Hf Hf Hf O O O O O Hf O Hf O O O O O O O O Hf Hf O O O Hf Hf Hf O O O O O O Hf Hf O Dy Dy Dy O O Sc O O O O O Dy O Sc Dy O O O Dy O", "tags": "00010100001101010001111001111001111101100101001000011001000111011110001111212111112121212121211111221211212122221112212222211211122122121222122211111111111111111111", "positions_angstrom": [[9.522, 5.212, 6.427], [1.116, 10.161, 7.638], [8.882, 2.516, 6.42], [4.723, 8.175, 10.197], [2.77, 6.05, 5.595], [7.895, 8.38, 14.836], [8.828, 3.955, 5.643], [6.67, 3.954, 8.993], [2.35, 8.626, 5.712], [1.227, 9.735, 6.048], [9.429, 7.193, 12.49], [7.761, 5.258, 11.798], [7.623, 1.512, 6.153], [4.959, 9.325, 12.604], [9.323, 7.994, 6.367], [2.955, 4.554, 9.219], [2.025, 3.406, 5.332], [4.542, 7.228, 8.878], [2.175, 1.933, 7.383], [3.676, 1.748, 10.609], [7.827, 1.553, 10.188], [0.571, 1.841, 9.349], [1.523, 8.115, 12.751], [5.944, 7.46, 8.059], [6.15, 8.318, 6.679], [5.37, 1.917, 10.767], [8.092, 6.814, 11.57], [9.726, 7.996, 9.487], [2.945, 0.681, 9.566], [8.635, 5.38, 7.795], [1.447, 2.0, 5.926], [6.793, 9.755, 10.524], [7.1, 0.433, 14.325], [5.154, 10.038, 17.409], [7.77, 4.619, 13.305], [0.342, 3.297, 10.172], [1.71, 0.561, 5.205], [3.488, 3.233, 9.991], [6.005, 9.391, 16.13], [3.375, 7.465, 6.163], [9.518, 6.581, 5.584], [7.511, 9.847, 15.41], [7.717, 8.217, 6.259], [4.0, 5.8, 9.548], [3.365, 7.484, 7.788], [2.111, 4.739, 6.308], [0.55, 7.086, 11.982], [8.258, 4.146, 8.77], [6.875, 0.624, 7.319], [3.033, 4.495, 7.604], [9.944, 7.774, 7.873], [2.184, 1.147, 17.748], [0.607, 2.908, 11.697], [5.924, 9.937, 6.771], [8.842, 2.826, 8.018], [9.408, 9.538, 10.038], [4.935, 7.755, 5.708], [0.576, 4.932, 6.807], [10.242, 9.147, 5.678], [0.475, 7.435, 10.374], [8.072, 10.459, 9.795], [6.466, 2.333, 9.618], [5.98, 1.523, 8.312], [8.424, 7.141, 10.022], [5.758, 8.767, 11.305], [9.354, 4.037, 10.002], [6.752, 7.644, 12.023], [1.67, 0.915, 8.535], [10.326, 1.927, 6.048], [8.086, 10.448, 8.164], [1.38, 4.501, 9.648], [3.853, 0.57, 14.72], [3.437, 3.683, 17.554], [8.657, 10.36, 16.488], [1.405, 4.817, 23.791], [0.526, 0.546, 16.616], [8.41, 6.262, 22.26], [8.438, 1.403, 20.219], [8.649, 9.256, 19.526], [10.328, 8.159, 19.666], [8.789, 3.935, 19.637], [1.406, 1.223, 20.166], [6.653, 2.427, 21.785], [10.271, 2.556, 19.713], [1.398, 2.374, 23.728], [1.321, 3.723, 19.209], [3.154, 3.67, 23.367], [0.918, 9.312, 17.926], [6.655, 3.677, 23.371], [3.759, 9.239, 17.792], [4.908, 10.068, 23.787], [3.152, 2.68, 19.42], [10.152, 7.669, 21.77], [2.536, 10.176, 19.296], [4.396, 6.031, 13.589], [2.915, 6.526, 17.629], [8.084, 0.426, 18.464], [2.208, 8.21, 16.564], [6.658, 10.396, 21.974], [8.411, 10.074, 23.785], [6.812, 3.2, 19.679], [3.158, 5.141, 21.975], [1.109, 5.677, 12.568], [6.885, 7.889, 19.504], [10.154, 10.396, 21.964], [6.85, 1.932, 18.265], [3.153, 2.42, 21.779], [1.249, 2.018, 15.429], [4.908, 1.011, 22.265], [10.158, 8.923, 23.353], [1.406, 1.008, 22.252], [10.147, 2.423, 21.773], [9.27, 4.473, 13.885], [6.724, 4.735, 18.356], [8.403, 6.65, 20.192], [8.406, 2.381, 23.737], [4.908, 6.259, 22.264], [6.252, 9.738, 18.617], [3.159, 8.922, 23.357], [6.668, 7.675, 21.779], [3.162, 7.668, 21.775], [3.16, 10.392, 21.967], [4.902, 4.82, 23.795], [1.368, 9.758, 15.356], [4.789, 3.788, 19.773], [1.407, 7.626, 23.723], [4.099, 0.917, 19.845], [3.364, 1.984, 16.054], [8.645, 5.577, 18.36], [8.418, 7.631, 23.736], [6.657, 5.147, 21.982], [9.862, 1.493, 18.059], [8.406, 1.015, 22.259], [1.407, 6.254, 22.257], [4.716, 5.43, 18.1], [4.901, 2.377, 23.741], [0.099, 6.469, 18.714], [4.913, 7.627, 23.734], [8.407, 4.825, 23.792], [10.157, 5.141, 21.971], [5.239, 6.741, 19.609], [6.663, 8.924, 23.363], [10.153, 3.671, 23.363], [1.409, 10.068, 23.778], [9.229, 6.588, 15.095], [2.732, 9.839, 13.454], [1.363, 5.066, 17.172], [4.475, 3.002, 14.782], [1.514, 8.876, 20.338], [2.463, 6.388, 14.03], [7.669, 7.234, 17.802], [6.69, 3.449, 13.434], [4.79, 1.057, 17.118], [3.428, 8.118, 14.932], [9.58, 5.096, 16.677], [5.638, 7.682, 14.436], [2.057, 4.704, 15.018], [5.347, 4.719, 14.69], [0.743, 3.601, 13.671], [3.362, 1.286, 12.113], [5.28, 5.926, 16.28], [7.178, 5.822, 14.293], [5.443, 1.494, 13.42], [0.907, 6.98, 15.676]]}, "structure_after_r2SCAN": {"cell_angstrom": [10.5, 10.5, 29.0], "elements": "Si O Si O O O O O O Si O O O O Si Si O Si O Si O O O O Si O Si Si O O Si O O Si Si Si O O O Si O Si O O O Si Si Si Si O O O O O O O O O O O Si Si O O Si O O Si O O O O O O O Hf Hf O O Hf O O O Hf O O Hf O Hf O O Hf O Hf O O Hf Hf O O Hf O O Hf O O O O Hf Hf Hf O O O O O Hf O Hf O O O O O O O O Hf Hf O O O Hf Hf Hf O O O O O O Hf Hf O Dy Dy Dy O O Sc O O O O O Dy O Sc Dy O O O Dy O", "tags": "00010100001101010001111001111001111101100101001000011001000111011110001111212111112121212121211111221211212122221112212222211211122122121222122211111111111111111111", "positions_angstrom": [[9.522, 5.212, 6.427], [1.116, 10.161, 7.638], [8.882, 2.516, 6.42], [4.67, 8.235, 10.151], [2.77, 6.05, 5.595], [7.82, 8.727, 14.633], [8.828, 3.955, 5.643], [6.67, 3.954, 8.993], [2.35, 8.626, 5.712], [1.227, 9.735, 6.048], [9.365, 7.376, 12.373], [7.69, 5.419, 11.678], [7.623, 1.512, 6.153], [4.89, 9.526, 12.492], [9.323, 7.994, 6.367], [2.942, 4.594, 9.204], [2.025, 3.406, 5.332], [4.542, 7.228, 8.878], [2.175, 1.933, 7.383], [3.664, 1.79, 10.521], [7.83, 1.608, 10.184], [0.584, 1.854, 9.344], [1.423, 8.35, 12.63], [5.944, 7.46, 8.059], [6.15, 8.318, 6.679], [5.35, 1.962, 10.736], [8.009, 6.976, 11.476], [9.686, 8.094, 9.445], [2.973, 0.674, 9.514], [8.635, 5.38, 7.795], [1.447, 2.0, 5.926], [6.729, 9.843, 10.42], [7.075, 0.753, 13.982], [5.033, 10.581, 17.08], [7.69, 4.842, 13.216], [0.343, 3.328, 10.14], [1.71, 0.561, 5.205], [3.489, 3.254, 9.902], [5.912, 9.875, 15.848], [3.375, 7.465, 6.163], [9.518, 6.581, 5.584], [7.444, 10.222, 15.125], [7.717, 8.217, 6.259], [4.003, 5.814, 9.555], [3.365, 7.484, 7.788], [2.111, 4.739, 6.308], [0.496, 7.284, 11.878], [8.258, 4.146, 8.77], [6.875, 0.624, 7.319], [3.033, 4.495, 7.604], [9.944, 7.774, 7.873], [2.042, 1.611, 17.435], [0.611, 2.979, 11.662], [5.924, 9.937, 6.771], [8.842, 2.826, 8.018], [9.407, 9.624, 10.051], [4.935, 7.755, 5.708], [0.576, 4.932, 6.807], [10.242, 9.147, 5.678], [0.454, 7.524, 10.273], [8.062, 10.518, 9.791], [6.464, 2.355, 9.604], [5.98, 1.523, 8.312], [8.354, 7.278, 9.932], [5.684, 8.901, 11.234], [9.35, 4.055, 9.994], [6.691, 7.804, 11.956], [1.67, 0.915, 8.535], [10.326, 1.927, 6.048], [8.086, 10.448, 8.164], [1.37, 4.54, 9.619], [3.705, 0.919, 14.586], [3.341, 4.182, 17.276], [8.572, 10.811, 16.192], [1.27, 5.495, 23.452], [0.367, 0.945, 16.331], [8.275, 6.94, 21.922], [8.274, 2.033, 19.869], [8.512, 9.878, 19.207], [10.2, 8.796, 19.33], [8.686, 4.535, 19.326], [1.302, 1.845, 19.835], [6.518, 3.104, 21.446], [10.143, 3.133, 19.37], [1.263, 3.051, 23.39], [1.195, 4.302, 18.906], [3.018, 4.347, 23.029], [0.789, 9.804, 17.652], [6.52, 4.354, 23.033], [3.648, 9.782, 17.5], [4.773, 10.745, 23.449], [3.042, 3.277, 19.147], [10.017, 8.347, 21.431], [2.442, 10.764, 19.015], [4.323, 6.359, 13.384], [2.817, 7.02, 17.429], [7.953, 1.024, 18.118], [2.099, 8.656, 16.341], [6.523, 11.074, 21.636], [8.276, 10.752, 23.447], [6.721, 3.768, 19.335], [3.023, 5.818, 21.637], [1.063, 5.89, 12.454], [6.753, 8.509, 19.186], [10.019, 11.073, 21.625], [6.772, 2.56, 17.865], [3.018, 3.097, 21.441], [1.112, 2.374, 15.141], [4.773, 1.688, 21.927], [10.023, 9.601, 23.015], [1.27, 1.685, 21.914], [10.012, 3.101, 21.435], [9.194, 4.735, 13.767], [6.619, 5.322, 18.065], [8.276, 7.288, 19.872], [8.271, 3.059, 23.398], [4.773, 6.936, 21.926], [6.124, 10.344, 18.306], [3.024, 9.599, 23.019], [6.533, 8.352, 21.44], [3.026, 8.345, 21.436], [3.025, 11.07, 21.628], [4.767, 5.497, 23.457], [1.239, 10.135, 15.097], [4.686, 4.393, 19.476], [1.272, 8.304, 23.384], [4.008, 1.538, 19.546], [3.193, 2.453, 15.777], [8.523, 6.184, 18.089], [8.282, 8.308, 23.397], [6.522, 5.825, 21.643], [9.757, 2.018, 17.738], [8.271, 1.692, 21.92], [1.272, 6.931, 21.918], [4.603, 5.961, 17.872], [4.766, 3.054, 23.403], [-0.012, 7.076, 18.438], [4.778, 8.305, 23.395], [8.272, 5.502, 23.454], [10.022, 5.818, 21.633], [5.118, 7.334, 19.331], [6.528, 9.602, 23.025], [10.018, 4.348, 23.025], [1.274, 10.745, 23.44], [9.18, 6.963, 14.814], [2.656, 10.111, 13.294], [1.248, 5.565, 16.954], [4.247, 3.378, 14.394], [1.35, 9.543, 20.068], [2.412, 6.703, 13.888], [7.496, 7.806, 17.494], [6.604, 3.686, 13.354], [4.692, 1.608, 16.824], [3.348, 8.461, 14.762], [9.481, 5.584, 16.465], [5.561, 7.973, 14.347], [1.993, 5.039, 14.9], [5.228, 5.032, 14.481], [0.668, 3.901, 13.54], [3.286, 1.416, 12.015], [5.134, 6.365, 16.002], [7.104, 6.089, 14.146], [5.315, 1.776, 13.264], [0.845, 7.368, 15.452]]}, "notes_on_the_results": {"known_limit": "Where our DFT code holds a lanthanide's 4f shell in the core, it uses pslibrary's PAW files with an added f projector. That projector was set by agreement with VASP, so a repeat in VASP isn't wholly independent. "}, "run_times": ["melt and quench of 2 cells with the learned potential PET-MAD, 64 runs (164 atoms): 2,870 to 5,125 s each on 4 vCPUs (AMD EPYC).", "r²SCAN relaxation in our DFT code, 128 runs (164 atoms): 122 to 1,159 s each on 16 vCPUs (AMD EPYC, Intel Xeon).", "HSE06 single point in our DFT code, 4 runs (164 atoms): 461 to 818 s each on 16 vCPUs (AMD EPYC, Intel Xeon)."]}